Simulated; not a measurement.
{"formula": "Ba3CoO5", "space_group": "I4/mcm", "property": "lattice thermal conductivity", "of": {"temperature_K": 300}, "method": {"name": "harmonic phonons by finite displacements in r²SCAN+U", "program": "Our DFT code for the forces and phonopy 4.13 for the interpolation, with our own scripts for the force constants and sums", "known_error": "In our tests of r²SCAN, 11 of 136 crystals with a measured structure had an imaginary mode, and in 7 crystals whose lowest mode was at 20i to 73i cm⁻¹, VASP's lay within 9 cm⁻¹ of it."}, "notes": ["Wavevectors q are in the reciprocal axes of the conventional cell.", "The remaining notes are on the crystal's structure and ground state.", "In our tests on oxides, the gap in r²SCAN with a U missed measured ones by 0.5 eV on average, and was about as often too wide as too narrow.", "r²SCAN+U can choose the wrong magnetic order, or give one to a crystal that really has none."], "caution": "Some of these results are doubtful; see the notes after them.", "structure": {"cell": {"a": 7.282, "c": 11.655}, "sites": [["Ba", "4a", 0, 0, 0.25], ["Ba", "8h", 0.1763, 0.6763, 0], ["Co", "4b", 0, 0.5, 0.25], ["O", "4c", 0, 0, 0], ["O", "16l", 0.1382, 0.6382, 0.3434]], "relaxed_in": "r²SCAN+U (U = 2.3 eV on Co)", "starting_structure": "a calculated one from the Materials Project"}, "values": {"conductivity_W_per_m_K": null}, "ground_state": {"method": "r²SCAN+U", "program": "our DFT code", "energy_above_hull_meV_per_atom": 0, "magnetic_order": "antiferromagnetic"}, "notes_on_the_results": {"notes": ["No conductivity was calculated, since the Boltzmann equation needs every phonon to be real.", "There are imaginary modes at 2 of the 4 wavevectors that were calculated. The lowest calculated mode is 68i cm⁻¹ at the zone-boundary point q = (0, 0, 1). It has 88% of its kinetic energy on O and 12% on Ba. O moves furthest. So the crystal would distort at 0 K, unless zero-point motion prevents it. Heat can make such a structure stable, which harmonic phonons can't show."]}, "run_times": {"this_property": ["Our DFT code, r²SCAN+U single point, 42 runs (spin-polarised): from 26 s (36 atoms, 108 k-points) to 3.5 min (72 atoms, 54 k-points) on 16 vCPUs, summing to 97 min.", "Our DFT code, PBEsol+U single point (36 atoms, 16 k-points, spin-polarised): 23 s on 4 vCPUs (AMD EPYC).", "Our DFT code, PBEsol+U single point (36 atoms, 64 k-points, spin-polarised): 24 s on 16 vCPUs (AMD EPYC).", "Our DFT code, PBEsol+U relaxation (36 atoms, 36 k-points, spin-polarised, 6 steps): 25 s on 16 vCPUs (AMD EPYC).", "Our DFT code, PBEsol+U single point with band energies, 2 runs (36 atoms, 64 k-points, spin-polarised): 16 s (bands at 12 k-points) and 45 s (bands at 43 k-points) on 16 vCPUs (AMD EPYC).", "Our DFT code, PBEsol+U DFPT permittivity and Born charges with their ground state (36 atoms, 64 k-points, further k-points of its own for the field's response, spin-polarised): 3.3 min on 16 vCPUs (AMD EPYC).", "phonopy, phonon spectrum and thermal properties from given force constants (18 atoms): 8 s on 4 vCPUs (Intel Xeon).", "phonopy, phonon density of states from given force constants (18 atoms): 3 s on 4 vCPUs (Intel Xeon).", "Together these used 27 vCPU-hours."]}}